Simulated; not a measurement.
{"formula": "NpOS", "space_group": "P4/nmm", "property": "magnetic ordering temperature, exchange couplings and magnons", "method": {"name": "r²SCAN linear response, with a classical Monte Carlo", "program": "The DFT code and UppASD 6.0.2", "known_error": "Our tests had too few crystals with such spins to give its error, but a weak ferromagnet's temperature can be over ten times too high."}, "notes": ["These values belong to the calculated collinear order, which may well not be the real one, and another order would have others.", "The spins are turned slightly, with all the electrons free to relax, and the energy is mapped on E = −Σ J e·e over pairs of unit vectors, so a positive J favours parallel spins.", "The response is on a k-mesh of 405 points, with 72 empty bands and a smearing of 0.05 eV.", "The Curie–Weiss temperature is much rougher than an ordering temperature, and can have the wrong sign where couplings compete.", "The remaining notes are on the crystal's structure and ground state.", "A partly filled 5f shell has several states in r²SCAN, and a calculation can end in one that is up to 0.1 eV per atom above the lowest, with another gap and another ranking of the magnetic orders.", "The ground state's moments on neptunium are the spins alone, without the orbital moments that spin–orbit coupling brings. The real moments on neptunium, and their order, may be quite different, or they may vanish.", "r²SCAN puts the filled 5f levels of neptunium too high and the empty ones too low, which can close a gap, and then makes its magnetic order unreliable.", "Without a U, r²SCAN can turn an insulating oxide or halide with moments into a metal.", "r²SCAN can give a metal moments that are too large, or that the real one lacks, and can choose the wrong order."], "caution": "Some of these results are doubtful; see the notes after them.", "structure": {"origin_choice": 2, "cell": {"a": 3.821, "c": 6.723}, "sites": [["Np", "2c", 0.25, 0.25, 0.1966], ["O", "2a", 0.75, 0.25, 0], ["S", "2c", 0.25, 0.25, 0.6347]], "relaxed_in": "r²SCAN", "starting_structure": "a measured one from the Crystallography Open Database"}, "values": {"curie_temperature_K": null}, "ground_state": {"method": "r²SCAN", "program": "dft", "energy_above_hull_meV_per_atom": 0, "magnetic_order": "ferromagnetic"}, "notes_on_the_results": {"notes": ["Because of the f moments of Np, none of the figures below is given as a value.", "An oxide or a halide without a gap is often a false metal, whose couplings can be far from the real crystal's.", "In this calculation it has a gap of only 0.08 eV. That is judged on a k-mesh, between whose points so narrow a gap may close. Its spins are Np 3.00 μB, with what they induce around them. Spin–orbit coupling is left out, and the functional describes the f moments of Np badly, so what follows may be far from the truth.", "The chief couplings in meV, each with the first atom's number of such neighbours: Np–Np +0.95 (4 at 3.78 Å), +4.42 (4 at 3.82 Å), +1.65 (4 at 4.89 Å), +0.63 (4 at 5.40 Å), +0.11 (4 at 6.59 Å), +0.07 (4 at 6.59 Å), +0.25 (4 at 7.29 Å), +0.10 (4 at 7.29 Å).", "All of one atom's couplings add up to: Np +34.9 meV. The model fades them out between 7 and 14 Å, and each sum is of the faded ones, though the chief couplings are given whole.", "In the model this order is stable against every small turn, so no spiral, canting or other order lies lower.", "In a classical Monte Carlo (UppASD) it orders at 109 K, against 135 K in mean field. The Curie–Weiss temperature is +135 K.", "Magnons, by UppASD's linear spin-wave theory without anisotropy: their band is 33 meV wide, and the stiffness D of ħω = Dq² is 80 meV Å², the geometric mean of three principal values that run from 47 to 110. That is an exchange stiffness A of 2.0 pJ/m.", "In our tests this response put near neighbours' couplings up to about 4 meV too far in favour of the order that it started from. With couplings as weak as these, that can decide whether the order is stable, and raise its temperature and its magnons' energies and speeds.", "The remaining notes are on the crystal's structure and ground state.", "A distortion to a lower symmetry strains the crystal by up to 0.2% and shifts atoms by up to 0.02 Å, which is averaged out in the structure that is given."]}, "run_times": {"this_property": ["r²SCAN single point (6 atoms, 150 k-points, spin-polarised, light settings): 16 s on 4 vCPUs (AMD EPYC).", "r²SCAN single point with exchange couplings (6 atoms, 405 k-points, spin-polarised): 1.9 min on 16 vCPUs (AMD EPYC).", "UppASD, classical Heisenberg Monte Carlo temperature scan with the model's ground state and spin waves (2 spins and 244 couplings per cell, supercells of some thousands of spins): 20 s on 16 vCPUs (Intel Xeon).", "Together these used 38 vCPU-minutes."]}}